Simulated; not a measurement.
{"formula": "SrPd3Si2", "space_group": "P6/mmm", "property": "electric field gradients and quadrupole couplings", "method": {"name": "r²SCAN", "program": "our DFT code", "known_error": "In our tests on 74 crystals, 83 quadrupole couplings of various elements lay typically 10% from the measured ones, and within 25% four times in five, though small ones can be far off."}, "notes": ["The gradients are for atoms at rest. Vzz is the tensor's principal value of largest size. A coupling is the size of eQVzz/h, for the isotope's tabulated quadrupole moment Q (Stone, IAEA, INDC(NDS)-0833, 2021).", "The gradient at Pd is what is left of large parts that cancel. In our repeats of gradients over 0.3 × 10²¹ V/m² that passed our other checks, our DFT code's and VASP's sizes differed by over a quarter at 3 of 36 sites of Pd and 12 of 55 of Pt."], "caution": "Some of these results are doubtful; see the notes after them.", "structure": {"cell": {"a": 5.752, "c": 3.724}, "sites": [["Sr", "1a", 0, 0, 0], ["Pd", "3g", 0.5, 0, 0.5], ["Si", "2c", "1/3", "2/3", 0]], "relaxed_in": "r²SCAN", "starting_structure": "a calculated one from the Alexandria database"}, "values": {"sites": {"Sr": {"Vzz_1e21_V_per_m2": 5.96, "asymmetry": 0.0, "isotope": "87Sr", "quadrupole_coupling_size_MHz": 44.0, "highest_NQR_line_MHz": 7.33}, "Pd": {"Vzz_1e21_V_per_m2": -1.41, "asymmetry": 0.73, "Vzz_axis": "at right angles to c", "isotope": "105Pd", "quadrupole_coupling_size_MHz": 22.5, "highest_NQR_line_MHz": 6.23}, "Si": {"Vzz_1e21_V_per_m2": -3.47, "asymmetry": 0.0}}}, "ground_state": {"method": "r²SCAN", "program": "our DFT code", "energy_above_hull_meV_per_atom": 55, "magnetic_order": "none"}, "notes_on_the_results": {"notes": ["At Pd, a coarser mesh of k-points changes the gradient by 10%.", "By Löwdin's projections, Pd's d orbitals hold 9.28 electrons, and dxy + dx²−y² − (dxz + dyz)/2 − dz² is +0.09, with z along the axis of Vzz. These counts move charge from anions to cations, so they compare only between sites with like neighbours, and to about 0.03 electron. A positive imbalance makes Vzz more positive, but uneven p orbitals, which aren't counted, often outweigh it.", "At Sr and Si, a coarser mesh of k-points may change the gradient by up to a quarter, or by 0.04 × 10²¹ V/m² where it is small.", "The remaining notes are on the crystal's structure and ground state.", "The crystal lies 55 meV per atom above another structure of this formula, one built by analogy with a form of NaPd₃Si₂, in space group Imm2."]}, "run_times": {"this_property": ["Our DFT code, r²SCAN single point with electric field gradients, 2 runs (6 atoms): 16 s (2,057 k-points) and 26 s (4,312 k-points) on 4 vCPUs (Intel Xeon).", "Our DFT code, r²SCAN single point (6 atoms, 1,053 k-points): 21 s on 4 vCPUs (Intel Xeon).", "Together these used 4.2 vCPU-minutes."]}}